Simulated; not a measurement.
{"material": "amorphous SiO₂/largely crystalline HfO₂ with an oxide layer of 75% Pb and 25% Th", "family": "dipole layers between amorphous silica and largely crystalline hafnia", "design": {"dopant": "Pb", "codopant": "Th", "share": 25}, "added_cations_1e14_per_cm2": {"Pb": 5.44, "Th": 1.81}, "method": "Learned potentials made this structure. NEP89 quenched the two films, and PET-MAD relaxed them, and then, with every mass set to 25 u, melted the middle of the stack at 5000 K, held it at 3200 K for 4.5 ps, cooled it to 1400 K in 9 ps and then to 100 K, and relaxed it. r²SCAN at 500 eV (PAW, Γ point, dipole correction) then relaxed it for up to 12 steps, towards 0.12 eV/Å. Atoms tagged 0 stayed where the potentials put them, and those tagged 2 moved as one body. The undoped stacks' and crystalline oxides' values were calculated beforehand in the DFT code, with the same PAW files. A threshold shift is the vacuum step of a blank, which is the same stack with a layer of HfO₂, less this stack's.", "check_against_measurements": "This method missed its check: for six elements, differences between mean shifts were 0.32 V off, where 0.25 was allowed and predicting no change gives 0.44. That supports a large change's direction, and not its size. The other quantities are unchecked. No measured shift was compared for Pb. No measured shift was compared for Th.", "limits": "There is no silicon channel, gate metal or fixed charge, and the layer was put at the interface by hand. The potentials have no explicit long-range electrostatics. PET-MAD's energies favour large dipoles more than r²SCAN's do, so it probably exaggerates differences between layers. The slab's free faces can set its gap. The melt's height is fixed by an assumed volume for each oxide, which the added thickness mostly repeats.", "note": "This is one small glass. Its step scatters from glass to glass by 0.6 to 1.2 V, depending on the layer, so only the mean of many is a prediction. A state's shares are as the DFT code divides it among the atoms, and another division would give other shares.", "zero_of_the_shifts": "The blank only adds HfO₂ to HfO₂, which should shift nothing, yet its vacuum step lies 0.26 ± 0.05 V from that of the stack with no layer, for an unknown cause. So the zero of these shifts is unsure by about that much, and those from the blank were mostly more negative than the measured ones.", "threshold_shift_of_all_cells_V": {"mean": -0.705, "standard_error": 0.078, "cells": 128, "mean_from_the_stack_with_no_layer": -0.44}, "r2SCAN": {"vacuum_step_hafnia_less_silica_eV": -1.517, "slab_gap_eV": 3.777, "highest_filled_state_shares": {"Si": 0.03, "O": 0.73, "Hf": 0.01, "Th": 0.0, "Pb": 0.23}, "lowest_empty_state_shares": {"Si": 0.0, "O": 0.45, "Hf": 0.4, "Th": 0.08, "Pb": 0.07}, "threshold_shift_V": -0.504, "largest_force_left_eV_per_angstrom": 0.084, "dopants": {"Pb": {"effective_coordination_number": 4.27, "oxygen_bond_angstrom": 2.404, "share_of_its_oxygens_on_Si": 0.32, "share_of_its_oxygens_on_Hf": 0.73}, "Th": {"effective_coordination_number": 5.61, "oxygen_bond_angstrom": 2.343, "share_of_its_oxygens_on_Si": 0.0, "share_of_its_oxygens_on_Hf": 1.0}}, "Si_O_Si_bridges": 44, "oxygens_on_one_Si": 8, "O_O_bonds": 0}, "structure_from_the_learned_potentials": {"cell_angstrom": [10.5, 10.5, 30.0], "elements": "Si O O Si O O Si O O O O O O O O O O O Si Si O Si O O O O Si Si O O Si O O Si Si O Si O Si Si O O O O Si Si O O O O O O O Si Si O O O Si Si Si O O Si O O O Si O O O Si O Hf Hf O Hf O O O Hf O O Hf O O O O O O Hf Hf Hf O O O O Hf O Hf Hf O O Hf Hf O O Hf O Hf Hf O Hf O Hf O Hf O O O O O Hf O O Hf O O O Hf O O O O O O O O O O O Hf O Hf Th O O O O Pb O Pb Pb O Pb Th O O O Pb O Pb", "tags": "110110010111001001101111011001000100010100000111100100100011011010001010111222122112212221121211222211121221122221121111221122121121211221221112111111111111111111", "positions_angstrom": [[4.302, 9.95, 11.65], [3.571, 6.877, 9.798], [6.627, 9.704, 5.566], [9.966, 0.878, 11.26], [7.572, 6.075, 12.531], [6.718, 4.893, 7.76], [4.509, 2.993, 8.473], [5.89, 2.91, 9.31], [7.6, 8.615, 7.858], [2.339, 2.592, 13.586], [5.158, 5.901, 11.656], [7.224, 9.73, 10.196], [5.556, 5.339, 5.423], [1.045, 4.351, 6.083], [4.135, 9.871, 10.049], [8.348, 3.036, 8.423], [1.243, 9.675, 5.697], [7.379, 4.72, 10.371], [1.019, 6.158, 11.381], [0.204, 8.68, 6.473], [4.174, 8.353, 12.05], [7.301, 10.133, 11.786], [3.152, 0.399, 12.28], [0.931, 7.542, 10.474], [4.457, 6.346, 7.542], [8.435, 0.826, 11.799], [3.892, 6.88, 11.376], [7.862, 9.688, 6.643], [9.864, 2.401, 6.386], [0.839, 4.8, 10.446], [4.021, 10.445, 8.582], [7.293, 3.114, 5.975], [2.915, 6.08, 5.45], [0.891, 3.218, 10.05], [3.371, 5.82, 8.605], [4.822, 3.277, 6.893], [7.117, 3.914, 9.004], [10.394, 10.08, 10.364], [1.555, 5.878, 6.339], [6.722, 5.999, 11.161], [3.652, 4.265, 9.022], [3.831, 10.454, 5.462], [1.917, 5.953, 7.92], [3.85, 1.557, 8.672], [6.113, 4.17, 6.421], [2.07, 1.637, 12.317], [6.64, 7.196, 10.056], [0.158, 5.963, 12.705], [5.735, 0.062, 12.113], [1.891, 1.73, 6.315], [5.171, 9.845, 7.601], [2.097, 2.49, 10.904], [8.015, 0.734, 7.131], [0.844, 2.901, 6.82], [6.656, 2.843, 15.686], [9.223, 9.119, 5.965], [2.683, 10.059, 7.747], [0.941, 3.118, 8.433], [10.49, 8.607, 9.664], [7.59, 8.357, 9.446], [2.395, 0.167, 6.26], [2.566, 6.208, 12.009], [7.768, 8.985, 12.771], [8.362, 2.306, 6.952], [0.569, 0.979, 12.461], [4.749, 7.971, 5.543], [0.517, 7.113, 6.082], [4.431, 6.442, 5.928], [9.075, 7.85, 9.795], [0.293, 8.938, 8.08], [10.089, 2.321, 10.488], [5.069, 9.499, 6.002], [9.085, 6.593, 18.425], [2.061, 4.298, 18.314], [5.083, 4.701, 17.08], [3.69, 9.103, 22.758], [4.807, 7.355, 23.047], [6.172, 0.352, 24.519], [6.075, 6.058, 18.38], [3.688, 5.609, 22.758], [4.805, 0.354, 23.044], [2.584, 0.863, 20.168], [2.393, 9.643, 16.746], [7.471, 9.098, 24.148], [3.69, 2.106, 22.756], [7.3, 7.735, 20.033], [8.94, 5.601, 22.759], [6.216, 2.098, 22.561], [8.615, 0.348, 24.569], [3.962, 3.179, 18.15], [9.915, 5.963, 16.59], [2.222, 9.102, 24.151], [6.156, 5.744, 20.39], [3.366, 3.856, 24.571], [6.962, 3.929, 16.898], [4.7, 6.309, 15.922], [8.615, 3.846, 24.568], [4.805, 3.857, 23.044], [8.62, 7.35, 24.575], [7.467, 2.097, 24.145], [4.181, 2.244, 19.97], [8.6, 1.764, 18.578], [7.826, 4.679, 20.22], [2.22, 2.104, 24.146], [5.593, 9.144, 20.206], [0.924, 3.854, 24.52], [8.942, 9.098, 22.758], [1.936, 10.219, 18.575], [10.333, 4.383, 17.97], [10.059, 7.35, 23.05], [10.055, 3.849, 23.045], [0.971, 9.093, 22.567], [7.47, 5.599, 24.148], [0.894, 1.533, 18.406], [9.158, 9.135, 20.091], [3.371, 7.356, 24.577], [0.882, 1.993, 20.392], [3.457, 5.696, 18.141], [5.145, 3.9, 20.822], [4.887, 0.378, 20.956], [6.218, 9.096, 22.563], [6.178, 7.35, 24.521], [7.178, 0.452, 17.992], [2.336, 3.388, 20.124], [6.174, 3.853, 24.519], [2.219, 5.605, 24.15], [9.943, 0.481, 20.905], [0.966, 2.098, 22.563], [1.214, 5.814, 19.486], [7.415, 7.598, 17.861], [6.218, 5.6, 22.562], [4.904, 7.319, 20.934], [0.968, 5.598, 22.565], [10.047, 3.565, 20.849], [5.981, 1.748, 19.071], [3.366, 0.356, 24.569], [8.939, 2.097, 22.755], [9.871, 7.326, 20.939], [0.928, 7.349, 24.526], [0.924, 0.354, 24.52], [3.49, 8.868, 19.114], [9.816, 5.502, 19.946], [7.41, 10.35, 20.202], [10.056, 0.348, 23.045], [7.75, 2.327, 20.492], [8.233, 7.082, 16.063], [10.0, 4.67, 15.112], [5.964, 9.15, 18.099], [7.557, 3.031, 14.41], [3.251, 1.857, 15.575], [5.039, 3.279, 15.498], [6.801, 7.551, 14.081], [8.915, 4.136, 13.015], [0.587, 9.046, 19.3], [1.744, 4.989, 14.334], [3.274, 7.635, 16.988], [6.766, 1.295, 16.261], [8.573, 9.333, 18.115], [1.247, 6.67, 16.426], [10.083, 2.511, 16.643], [1.899, 3.496, 16.412], [2.106, 7.55, 20.681]]}, "structure_after_r2SCAN": {"cell_angstrom": [10.5, 10.5, 30.0], "elements": "Si O O Si O O Si O O O O O O O O O O O Si Si O Si O O O O Si Si O O Si O O Si Si O Si O Si Si O O O O Si Si O O O O O O O Si Si O O O Si Si Si O O Si O O O Si O O O Si O Hf Hf O Hf O O O Hf O O Hf O O O O O O Hf Hf Hf O O O O Hf O Hf Hf O O Hf Hf O O Hf O Hf Hf O Hf O Hf O Hf O O O O O Hf O O Hf O O O Hf O O O O O O O O O O O Hf O Hf Th O O O O Pb O Pb Pb O Pb Th O O O Pb O Pb", "tags": "110110010111001001101111011001000100010100000111100100100011011010001010111222122112212221121211222211121221122221121111221122121121211221221112111111111111111111", "positions_angstrom": [[4.308, 9.941, 11.642], [3.559, 6.875, 9.799], [6.627, 9.704, 5.566], [9.964, 0.872, 11.247], [7.54, 6.09, 12.522], [6.718, 4.893, 7.76], [4.509, 2.993, 8.473], [5.889, 2.915, 9.311], [7.6, 8.615, 7.858], [2.301, 2.583, 13.56], [5.139, 5.895, 11.639], [7.25, 9.745, 10.188], [5.556, 5.339, 5.423], [1.045, 4.351, 6.083], [4.147, 9.861, 10.044], [8.348, 3.036, 8.423], [1.243, 9.675, 5.697], [7.371, 4.74, 10.361], [1.0, 6.157, 11.351], [0.204, 8.68, 6.473], [4.148, 8.347, 12.052], [7.318, 10.132, 11.779], [3.16, 0.393, 12.271], [0.936, 7.54, 10.446], [4.457, 6.346, 7.542], [8.441, 0.834, 11.807], [3.868, 6.871, 11.376], [7.862, 9.688, 6.643], [9.864, 2.401, 6.386], [0.864, 4.79, 10.425], [4.021, 10.445, 8.582], [7.293, 3.114, 5.975], [2.915, 6.08, 5.45], [0.897, 3.207, 10.044], [3.371, 5.82, 8.605], [4.822, 3.277, 6.893], [7.117, 3.914, 9.004], [10.368, 10.073, 10.349], [1.555, 5.878, 6.339], [6.701, 6.009, 11.149], [3.652, 4.265, 9.022], [3.831, 10.454, 5.462], [1.917, 5.953, 7.92], [3.85, 1.557, 8.672], [6.113, 4.17, 6.421], [2.069, 1.622, 12.295], [6.621, 7.218, 10.06], [0.092, 5.967, 12.638], [5.744, 0.032, 12.109], [1.891, 1.73, 6.315], [5.171, 9.845, 7.601], [2.103, 2.469, 10.882], [8.015, 0.734, 7.131], [0.844, 2.901, 6.82], [6.46, 2.902, 15.534], [9.223, 9.119, 5.965], [2.683, 10.059, 7.747], [0.941, 3.118, 8.433], [10.479, 8.6, 9.654], [7.591, 8.362, 9.445], [2.395, 0.167, 6.26], [2.536, 6.212, 12.008], [7.788, 8.98, 12.755], [8.362, 2.306, 6.952], [0.577, 0.952, 12.431], [4.749, 7.971, 5.543], [0.517, 7.113, 6.082], [4.431, 6.442, 5.928], [9.07, 7.833, 9.791], [0.293, 8.938, 8.08], [10.09, 2.317, 10.48], [5.069, 9.499, 6.002], [8.859, 6.607, 18.299], [1.871, 4.358, 18.203], [4.894, 4.759, 16.936], [3.472, 9.135, 22.635], [4.589, 7.386, 22.924], [5.954, 0.384, 24.396], [5.887, 6.061, 18.272], [3.47, 5.64, 22.636], [4.587, 0.385, 22.921], [2.362, 0.892, 20.024], [2.139, 9.696, 16.616], [7.253, 9.129, 24.025], [3.472, 2.138, 22.634], [7.074, 7.762, 19.909], [8.722, 5.632, 22.636], [5.998, 2.13, 22.438], [8.397, 0.379, 24.446], [3.767, 3.243, 18.048], [9.729, 6.013, 16.471], [2.004, 9.134, 24.028], [5.953, 5.782, 20.273], [3.148, 3.887, 24.448], [6.789, 3.986, 16.737], [4.585, 6.381, 15.796], [8.397, 3.878, 24.445], [4.586, 3.888, 22.922], [8.402, 7.381, 24.452], [7.249, 2.129, 24.022], [3.956, 2.28, 19.844], [8.356, 1.783, 18.459], [7.618, 4.71, 20.111], [2.001, 2.136, 24.024], [5.381, 9.18, 20.077], [0.705, 3.886, 24.398], [8.723, 9.129, 22.635], [1.693, 10.247, 18.446], [10.155, 4.429, 17.863], [9.841, 7.381, 22.927], [9.837, 3.881, 22.922], [0.752, 9.124, 22.444], [7.252, 5.63, 24.025], [0.647, 1.549, 18.288], [8.931, 9.164, 19.964], [3.153, 7.388, 24.454], [0.656, 2.018, 20.27], [3.254, 5.758, 17.945], [4.945, 3.918, 20.695], [4.66, 0.402, 20.831], [6.0, 9.127, 22.44], [5.96, 7.381, 24.398], [6.945, 0.484, 17.842], [2.115, 3.413, 19.999], [5.955, 3.884, 24.396], [2.001, 5.636, 24.028], [9.714, 0.519, 20.784], [0.748, 2.129, 22.44], [1.015, 5.862, 19.377], [7.202, 7.614, 17.732], [5.999, 5.631, 22.44], [4.682, 7.354, 20.803], [0.75, 5.63, 22.442], [9.833, 3.59, 20.715], [5.751, 1.753, 18.933], [3.147, 0.387, 24.446], [8.721, 2.128, 22.632], [9.637, 7.349, 20.811], [0.71, 7.38, 24.403], [0.706, 0.386, 24.397], [3.245, 8.877, 18.954], [9.608, 5.53, 19.825], [7.187, 10.383, 20.064], [9.837, 0.38, 22.922], [7.506, 2.354, 20.368], [8.047, 7.132, 15.938], [9.825, 4.693, 15.026], [5.741, 9.174, 17.96], [7.336, 3.083, 14.239], [3.099, 1.876, 15.562], [4.842, 3.346, 15.373], [6.687, 7.575, 14.003], [8.819, 4.118, 12.941], [0.358, 9.07, 19.189], [1.6, 4.996, 14.287], [3.103, 7.708, 16.825], [6.55, 1.35, 16.112], [8.346, 9.356, 17.993], [1.056, 6.714, 16.3], [9.86, 2.551, 16.552], [1.719, 3.528, 16.317], [1.893, 7.598, 20.552]]}, "run_times": ["melt and quench of 2 cells with the learned potential PET-MAD, 64 runs (162 atoms): 2,107 to 6,017 s each on 4 vCPUs (AMD EPYC, Intel Xeon).", "r²SCAN relaxation, 128 runs (162 atoms): 150 to 1,161 s each on 16 vCPUs (AMD EPYC, Intel Xeon).", "HSE06 single point, 4 runs (162 atoms): 513 to 1,019 s each on 16 vCPUs (AMD EPYC, Intel Xeon)."]}